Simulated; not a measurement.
{"formula": "Li6NiF8", "space_group": "Fm-3m", "property": "effective masses", "method": {"name": "r²SCAN+U without spin–orbit coupling or phonons, as the bare bands' conductivity masses, averaged over each edge's carriers at 300 K", "program": "The DFT code and BoltzTraP2 26.3.1"}, "notes": ["The distance to the next band is the least at one k-point, among the states within 0.1 eV of the edge.", "The masses are averaged over magnetic domains.", "The moments are held in their order, which a real crystal may have lost at 300 K. Another order, even of nearly the same energy, can halve or double a heavy mass.", "These masses can depend strongly on the U, and with the same U two codes differed by a quarter in one of our tests. Real carriers in such a crystal may hop as small polarons, which are left out.", "The remaining notes are on the crystal's structure and ground state.", "In our tests on five chlorides and bromides, the gap in r²SCAN with a U was up to 1.5 eV too narrow. We have tested no fluoride, whose gap may be several eV too narrow.", "r²SCAN+U can choose the wrong magnetic order, or give one to a crystal that really has none."], "caution": "Some of these results are doubtful; see the notes after them.", "structure": {"cell": {"a": 8.132}, "sites": [["Li", "24d", 0, 0.25, 0.25], ["Ni", "4a", 0, 0, 0], ["F", "8c", 0.25, 0.25, 0.25], ["F", "24e", 0.2423, 0, 0]], "relaxed_in": "r²SCAN+U (U = 2.4 eV on Ni)", "starting_structure": "a calculated one from the Alexandria database"}, "values": {"electron_mass_mₑ": 11, "electron_density_of_states_mass_mₑ": 9.8, "effective_density_of_conduction_states_at_300_K_per_cm3": 7.7e+20, "distance_to_the_next_conduction_band_of_its_spin_eV": 0.01, "hole_mass_mₑ": 5.3, "hole_density_of_states_mass_mₑ": 6.6, "effective_density_of_valence_states_at_300_K_per_cm3": 4.3e+20, "distance_to_the_next_valence_band_of_its_spin_eV": 0.09}, "ground_state": {"method": "r²SCAN+U", "program": "dft", "energy_above_hull_meV_per_atom": 30, "magnetic_order": "antiferromagnetic"}, "notes_on_the_results": {"notes": ["HSE06 puts a band edge in another valley, so the masses may differ from these.", "The magnetic cell is twice as large as the crystal's primitive cell. That folds the bands, so the next band can be the same one, brought from another wavevector."], "on_the_method": {"known_error": "We have no test on magnets or on bands as narrow as its electrons' and holes', whose masses depend strongly on the functional and the U, and whose real carriers often hop as small polarons."}}, "run_times": {"this_property": ["r²SCAN+U single point with band energies, 5 runs (30 atoms, 216 k-points, spin-polarised): from 5 s (bands at 2 k-points) to 2.3 min (bands at 320 k-points) on 16 vCPUs, summing to 4.8 min.", "BoltzTraP2, band interpolation and Boltzmann transport (30 atoms, 14 bands, 135 irreducible k-points): 5 s on 4 vCPUs (Intel Xeon).", "Together these used 77 vCPU-minutes."]}}